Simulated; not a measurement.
{"formula": "Ru2Sb2O7", "space_group": "Fd-3m", "property": "Mössbauer parameters", "of": {"nucleus": "99Ru"}, "method": {"name": "r²SCAN", "program": "dft", "known_error": "In our tests its isomer shifts missed 11 measured ones by 0.06 mm/s on average, of a range of 1.9."}, "notes": ["The parameters are for atoms at rest. Velocities are for the γ ray of 89.4 keV. The coupling is eQVzz, for the excited level's tabulated quadrupole moment Q of +231 mb (Stone, IAEA, INDC(NDS)-0833, 2021).", "The isomer shift is against Ru metal, from the density at the nucleus by a straight line that is fitted to the measured shifts of 11 sites. Four of those are complex ions, which we calculated in salts of our own choice. We haven't compared this nucleus's calculated couplings with measured ones.", "Spin–orbit coupling is left out, which can move the gradients at and beside Sb. In our tests it moved some heavy elements' by next to nothing, and Bi's in Bi₂Se₃ by over half."], "caution": "The crystal's structure or ground state is in some doubt; see the notes after the results.", "structure": {"origin_choice": 2, "cell": {"a": 10.075}, "sites": [["Ru", "16c", 0, 0, 0], ["Sb", "16d", 0.5, 0.5, 0.5], ["O", "8b", 0.375, 0.375, 0.375], ["O", "48f", 0.3368, 0.125, 0.125]], "relaxed_in": "r²SCAN", "starting_structure": "a guess, made by putting other elements into another crystal's structure, and relaxing or resizing it with learned potentials"}, "values": {"sites": {"Ru": {"isomer_shift_mm_per_s": -0.38, "quadrupole_coupling_mm_per_s": -0.2, "Vzz_1e21_V_per_m2": -2.53, "asymmetry": 0, "Vzz_axis": "along ⟨111⟩"}}}, "ground_state": {"method": "r²SCAN", "program": "dft", "energy_above_hull_meV_per_atom": 147, "magnetic_order": "none"}, "notes_on_the_results": {"notes": ["By Löwdin's projections, Ru's d orbitals hold 6.42 electrons, and dxy + dx²−y² − (dxz + dyz)/2 − dz² is −0.37, with z along the axis of Vzz. These counts move charge from anions to cations, so they compare only between sites with like neighbours, and to about 0.03 electron. A positive imbalance makes Vzz more positive, but uneven p orbitals, which aren't counted, often outweigh it.", "The remaining notes are on the crystal's structure and ground state.", "In r²SCAN, a gap as narrow as this crystal's is often half the real one, or less."]}, "run_times": {"this_property": ["r²SCAN single point with electric field gradients (22 atoms, 6×6×6 k-mesh): 11 s on 4 vCPUs (AMD EPYC).", "r²SCAN single point (22 atoms, 6×6×6 k-mesh): 15 s on 4 vCPUs (AMD EPYC).", "Together these used 1.7 vCPU-minutes."]}}